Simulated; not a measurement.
{"formula": "Ti2MoNi", "space_group": "Fm-3m", "property": "orbital make-up of the electronic states", "method": {"name": "r²SCAN, with Löwdin's projections of the states", "program": "our DFT code", "known_error": "In our tests on 61 crystals, our DFT code and VASP agreed within 0.05 eV on a centre and 1 point on a share nine times in ten, but another choice of orbitals often changes a share by 10 to 60% of itself, and typically moves a centre by 0.1 eV, or by 0.3 for an early metal's d and 0.7 for a metal's p."}, "notes": ["Our DFT code projects the states on free atoms' orbitals, made orthogonal by Löwdin's method, and our own script averages over energy, so counts and shares are approximate.", "A shell's centre is the mean energy of the middle 80% of its filled states, over all its element's atoms, and its marks are the means around their 10% and 90% points. Its count includes its share of the bonds, so a formally empty shell has one too.", "Energies are from the Fermi level, and states are counted down to −12 eV, or −17 for Ti 3d and Mo 4d. A shell may have gaps between its marks, so its centre is a mean and needn't be a level. Weight in a distant band can pull a mark far out, and the centre too.", "Densities of states are of both spins, and are converged to about 5%, except beside narrow peaks and in dips. Those at the Fermi level are averaged over about 0.1 eV, so beside a steep edge they take in its tail.", "The rest of the states lies in shells that aren't named, such as most elements' outer s, or in no orbital, as between the atoms. Most metals' empty p shells aren't projected on, so their neighbours' counts and shares take in part of that weight."], "structure": {"cell": {"a": 6.126}, "sites": [["Ti", "8c", 0.25, 0.25, 0.25], ["Mo", "4a", 0, 0, 0], ["Ni", "4b", 0.5, 0.5, 0.5]], "relaxed_in": "r²SCAN", "starting_structure": "a calculated one from the Open Quantum Materials Database"}, "values": {"filled_shells": {"Ti 3d": {"electrons_per_atom": 2.8, "centre_eV": -1.94, "lower_mark_eV": -3.7, "upper_mark_eV": -0.6}, "Mo 4d": {"electrons_per_atom": 5.7, "centre_eV": -1.83, "lower_mark_eV": -3.7, "upper_mark_eV": -0.7}, "Ni 3d": {"electrons_per_atom": 8.8, "centre_eV": -2.45, "lower_mark_eV": -3.3, "upper_mark_eV": -1.1}}, "states_at_the_fermi_level_per_eV_per_atom": 0.48, "mean_states_per_eV_per_atom_in_ranges_from_the_fermi_level": {"−1.5 to 0 eV": 1.31, "−0.3 to 0 eV": 0.43, "0 to 0.3 eV": 0.53, "0 to 1.5 eV": 0.88}, "shares_at_the_fermi_level_percent": {"Ti 3d": 42, "Ni 3d": 29, "Mo 4d": 12, "the rest": 17}, "states_at_the_fermi_level_per_eV_per_atom_of_its_element": {"Ti 3d": 0.41, "Mo 4d": 0.23, "Ni 3d": 0.56}}, "ground_state": {"method": "r²SCAN", "program": "our DFT code", "energy_above_hull_meV_per_atom": 0, "magnetic_order": "none"}, "notes_on_the_results": {"notes": ["Within 1.5 eV of the Fermi level the density of states, per eV and atom and averaged over about 0.1 eV, is highest (2.28) at −1.20 eV. It stays above half of that from −1.58 to −0.68 eV, which reaches beyond those 1.5 eV. Within 1.5 eV of the Fermi level it is lowest (0.37) at +1.20 eV."]}, "run_times": {"this_property": ["Our DFT code, r²SCAN single point with density of states (4 atoms, 10×10×10 k-mesh, 19×19×19 k-mesh for the density of states): 12 s on 4 vCPUs (AMD EPYC)."]}}